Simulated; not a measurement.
{"material": "amorphous SiO₂/largely crystalline HfO₂ with an oxide layer of 75% Al and 25% P", "family": "dipole layers between amorphous silica and largely crystalline hafnia", "design": {"dopant": "Al", "codopant": "P", "share": 25}, "added_cations_1e14_per_cm2": {"Al": 5.44, "P": 1.81}, "method": "Learned potentials made this structure. NEP89 quenched the two films, and PET-MAD relaxed them, and then, with every mass set to 25 u, melted the middle of the stack at 5000 K, held it at 3200 K for 4.5 ps, cooled it to 1400 K in 9 ps and then to 100 K, and relaxed it. r²SCAN at 500 eV (PAW, Γ point, dipole correction) then relaxed it for up to 12 steps, towards 0.12 eV/Å. Atoms tagged 0 stayed where the potentials put them, and those tagged 2 moved as one body. The undoped stacks' and crystalline oxides' values were calculated beforehand in the DFT code, with the same PAW files. A threshold shift is the vacuum step of a blank, which is the same stack with a layer of HfO₂, less this stack's. In trials with P alone, no chain of bonds joined the silica to the hafnia in 3 of 16 cells. The shift of such a cell is that of two separate faces with the oxide between them, and not of a bonded gate stack.", "check_against_measurements": "This method missed its check: for six elements, differences between mean shifts were 0.32 V off, where 0.25 was allowed and predicting no change gives 0.44. That supports a large change's direction, and not its size. The other quantities are unchecked. Measured with Al alone, in other stacks: +40 mV for each 10¹⁴/cm² (Suarez-Segovia et al., IEEE Electron Device Letters), and +0.12 V for 0.56 nm of its oxide (Zheng et al., IEEE Transactions on Electron Devices, 2022). No measured shift was compared for P.", "limits": "There is no silicon channel, gate metal or fixed charge, and the layer was put at the interface by hand. The potentials have no explicit long-range electrostatics. PET-MAD's energies favour large dipoles more than r²SCAN's do, so it probably exaggerates differences between layers. The slab's free faces can set its gap. The melt's height is fixed by an assumed volume for each oxide, which the added thickness mostly repeats.", "note": "This is one small glass. Its step scatters from glass to glass by 0.6 to 1.2 V, depending on the layer, so only the mean of many is a prediction. A state's shares are as the DFT code divides it among the atoms, and another division would give other shares.", "zero_of_the_shifts": "The blank only adds HfO₂ to HfO₂, which should shift nothing, yet its vacuum step lies 0.26 ± 0.05 V from that of the stack with no layer, for an unknown cause. So the zero of these shifts is unsure by about that much, and those from the blank were mostly more negative than the measured ones.", "threshold_shift_of_all_cells_V": {"mean": 0.041, "standard_error": 0.094, "cells": 127, "mean_from_the_stack_with_no_layer": 0.302}, "r2SCAN": {"vacuum_step_hafnia_less_silica_eV": -1.478, "slab_gap_eV": 4.264, "highest_filled_state_shares": {"O": 0.94, "Si": 0.0, "Hf": 0.05, "Al": 0.01, "P": 0.0}, "lowest_empty_state_shares": {"O": 0.4, "Si": 0.0, "Hf": 0.6, "Al": 0.0, "P": 0.0}, "threshold_shift_V": 0.096, "largest_force_left_eV_per_angstrom": 0.111, "dopants": {"Al": {"effective_coordination_number": 3.97, "oxygen_bond_angstrom": 1.773, "share_of_its_oxygens_on_Si": 0.24, "share_of_its_oxygens_on_Hf": 0.48}, "P": {"effective_coordination_number": 3.97, "oxygen_bond_angstrom": 1.538, "share_of_its_oxygens_on_Si": 0.0, "share_of_its_oxygens_on_Hf": 0.5}}, "Si_O_Si_bridges": 45, "oxygens_on_one_Si": 6, "O_O_bonds": 0}, "structure_from_the_learned_potentials": {"cell_angstrom": [10.5, 10.5, 29.0], "elements": "O O O O O O O O Si O Si O O O Si O Si O O Si O Si O O Si Si Si O O O Si O O O Si O Si O O O Si O O O O O O O O Si Si Si Si O Si O O O O Si O O Si O Si O Si O O O Si Si Hf O O Hf Hf O O O O Hf O O O O O Hf O Hf O O O O Hf O O Hf O Hf O Hf O O O O O O Hf O O O O Hf Hf Hf O Hf O O Hf O O O Hf O Hf O O O Hf Hf O O Hf O Hf O O O Hf O Hf O Al O P O O O O Al O O O Al O Al Al O O O O P O Al", "tags": "0010101011011011001010000001111001010101011010001010001011110011101010112121222212122121111211212112121222112222121121221121221221221121111212111111111111111111111111", "positions_angstrom": [[5.346, 7.885, 5.504], [6.791, 5.822, 5.905], [7.232, 9.908, 10.694], [0.037, 2.566, 6.72], [7.133, 7.059, 11.928], [3.437, 4.273, 8.139], [8.824, 5.178, 12.164], [1.665, 0.792, 5.752], [3.81, 9.049, 11.261], [7.05, 2.02, 10.191], [1.586, 2.216, 6.514], [7.359, 5.206, 9.927], [0.402, 9.278, 10.825], [2.336, 8.826, 7.25], [7.726, 0.632, 9.622], [1.752, 3.503, 9.923], [7.77, 0.373, 6.353], [4.191, 5.452, 5.88], [6.381, 4.217, 11.939], [1.474, 7.513, 7.727], [5.324, 1.799, 12.123], [8.383, 5.905, 6.174], [7.542, 0.557, 7.948], [5.347, 9.317, 7.7], [9.937, 8.491, 5.964], [5.214, 8.133, 8.815], [2.143, 9.734, 5.889], [0.625, 4.069, 12.14], [5.234, 8.758, 11.973], [3.977, 8.584, 9.716], [10.227, 0.206, 11.226], [5.153, 6.782, 7.9], [8.458, 3.424, 8.039], [2.89, 2.618, 12.084], [2.932, 2.97, 8.954], [3.447, 0.111, 11.371], [5.375, 6.476, 6.303], [7.182, 9.255, 14.894], [8.534, 5.994, 7.799], [2.554, 8.152, 11.745], [9.028, 3.075, 6.541], [7.778, 2.167, 12.717], [9.904, 4.847, 9.809], [8.937, 9.77, 6.054], [0.427, 6.666, 11.518], [9.098, 7.178, 5.427], [3.725, 9.862, 5.448], [1.899, 6.135, 6.947], [9.308, 0.614, 9.941], [8.52, 4.809, 8.91], [6.624, 8.444, 11.174], [2.922, 4.879, 6.708], [5.168, 9.394, 6.072], [10.449, 7.977, 7.418], [7.237, 10.471, 15.96], [0.84, 8.941, 5.185], [6.483, 7.818, 9.697], [0.771, 1.452, 11.254], [9.616, 0.162, 12.701], [1.48, 2.858, 11.372], [6.382, 10.398, 5.639], [2.355, 1.893, 7.9], [1.226, 7.895, 10.826], [4.057, 2.197, 9.816], [6.669, 2.59, 11.709], [8.192, 1.866, 5.845], [3.952, 1.644, 11.354], [2.261, 3.598, 5.916], [1.579, 7.36, 9.333], [8.988, 4.465, 5.69], [10.198, 5.254, 11.346], [7.345, 5.468, 11.536], [3.934, 2.458, 23.39], [8.985, 1.163, 18.871], [2.645, 4.211, 23.76], [3.502, 9.293, 19.864], [1.268, 4.209, 22.29], [0.146, 9.46, 21.993], [7.926, 5.953, 21.799], [7.92, 9.454, 21.799], [1.272, 2.478, 18.527], [3.931, 9.458, 23.39], [5.856, 4.496, 16.101], [5.399, 5.958, 21.992], [5.085, 7.708, 23.811], [6.68, 4.326, 20.207], [2.672, 9.458, 21.807], [4.764, 3.818, 17.69], [5.845, 0.7, 16.162], [0.306, 4.386, 18.609], [6.252, 2.642, 18.204], [7.89, 7.706, 23.751], [4.107, 0.714, 20.167], [3.084, 4.296, 16.472], [1.268, 7.71, 22.292], [0.267, 1.266, 16.519], [2.64, 0.708, 23.762], [0.408, 7.687, 18.368], [1.781, 7.792, 19.93], [3.936, 5.958, 23.388], [9.813, 6.255, 19.159], [6.52, 4.209, 22.285], [4.275, 9.566, 18.103], [10.331, 7.71, 23.815], [5.087, 4.208, 23.812], [2.642, 7.711, 23.763], [8.176, 3.647, 16.423], [1.487, 4.432, 20.209], [9.179, 9.458, 23.383], [2.676, 5.962, 21.806], [0.149, 2.46, 21.994], [5.395, 9.46, 21.995], [3.922, 3.944, 19.561], [9.181, 2.459, 23.383], [1.942, 2.59, 16.329], [0.28, 0.56, 18.43], [5.082, 0.709, 23.814], [2.934, 2.17, 19.794], [7.889, 0.71, 23.748], [10.329, 0.709, 23.812], [8.266, 7.719, 15.488], [8.382, 1.054, 15.397], [7.892, 4.211, 23.76], [7.255, 7.749, 19.886], [6.512, 0.71, 22.282], [7.923, 2.467, 21.8], [7.871, 9.612, 19.379], [0.152, 5.961, 21.999], [10.334, 4.207, 23.814], [1.5, 0.517, 20.064], [1.266, 0.709, 22.29], [9.181, 5.957, 23.386], [6.822, 0.616, 20.167], [0.262, 3.808, 16.619], [6.515, 7.71, 22.282], [4.329, 7.547, 20.212], [3.168, 5.997, 19.747], [3.646, 1.932, 17.492], [9.863, 9.241, 19.092], [2.674, 2.456, 21.808], [7.878, 5.825, 19.608], [5.396, 2.46, 21.994], [7.555, 2.482, 19.603], [9.018, 3.904, 19.27], [0.638, 4.036, 14.085], [0.915, 5.694, 14.466], [2.268, 9.031, 16.034], [7.718, 9.623, 17.326], [10.076, 7.434, 16.476], [9.803, 2.856, 14.291], [7.448, 5.772, 17.58], [4.394, 0.35, 16.98], [1.461, 9.32, 17.38], [9.386, 7.757, 13.994], [3.025, 7.693, 16.24], [3.032, 6.022, 16.817], [1.344, 8.777, 14.856], [8.93, 1.417, 13.673], [9.492, 2.529, 16.013], [1.703, 6.011, 18.027], [4.326, 5.889, 18.011], [1.888, 2.896, 14.468], [7.703, 5.811, 15.138], [7.311, 4.882, 16.297], [3.119, 10.278, 15.793], [0.366, 7.279, 14.752]]}, "structure_after_r2SCAN": {"cell_angstrom": [10.5, 10.5, 29.0], "elements": "O O O O O O O O Si O Si O O O Si O Si O O Si O Si O O Si Si Si O O O Si O O O Si O Si O O O Si O O O O O O O O Si Si Si Si O Si O O O O Si O O Si O Si O Si O O O Si Si Hf O O Hf Hf O O O O Hf O O O O O Hf O Hf O O O O Hf O O Hf O Hf O Hf O O O O O O Hf O O O O Hf Hf Hf O Hf O O Hf O O O Hf O Hf O O O Hf Hf O O Hf O Hf O O O Hf O Hf O Al O P O O O O Al O O O Al O Al Al O O O O P O Al", "tags": "0010101011011011001010000001111001010101011010001010001011110011101010112121222212122121111211212112121222112222121121221121221221221121111212111111111111111111111111", "positions_angstrom": [[5.346, 7.885, 5.504], [6.791, 5.822, 5.905], [7.166, 9.918, 10.712], [0.037, 2.566, 6.72], [7.168, 7.044, 11.915], [3.437, 4.273, 8.139], [8.832, 5.133, 12.174], [1.665, 0.792, 5.752], [3.807, 9.014, 11.256], [7.128, 2.01, 10.257], [1.586, 2.216, 6.514], [7.358, 5.205, 9.928], [0.323, 9.125, 10.856], [2.336, 8.826, 7.25], [7.719, 0.605, 9.628], [1.721, 3.433, 9.923], [7.77, 0.373, 6.353], [4.191, 5.452, 5.88], [6.398, 4.202, 11.952], [1.474, 7.513, 7.727], [5.332, 1.795, 12.136], [8.383, 5.905, 6.174], [7.542, 0.557, 7.948], [5.347, 9.317, 7.7], [9.937, 8.491, 5.964], [5.214, 8.133, 8.815], [2.143, 9.734, 5.889], [0.582, 3.894, 12.163], [5.217, 8.68, 11.977], [3.972, 8.558, 9.713], [10.19, 0.08, 11.21], [5.153, 6.782, 7.9], [8.458, 3.424, 8.039], [2.852, 2.534, 12.079], [2.932, 2.97, 8.954], [3.491, 0.084, 11.347], [5.375, 6.476, 6.303], [7.318, 8.946, 15.01], [8.534, 5.994, 7.799], [2.548, 8.127, 11.742], [9.028, 3.075, 6.541], [7.763, 2.176, 12.846], [9.894, 4.792, 9.826], [8.937, 9.77, 6.054], [0.528, 6.507, 11.542], [9.098, 7.178, 5.427], [3.725, 9.862, 5.448], [1.899, 6.135, 6.947], [9.302, 0.485, 9.908], [8.52, 4.809, 8.91], [6.617, 8.423, 11.174], [2.922, 4.879, 6.708], [5.168, 9.394, 6.072], [10.449, 7.977, 7.418], [7.409, 10.177, 16.056], [0.84, 8.941, 5.185], [6.494, 7.824, 9.685], [0.77, 1.303, 11.223], [9.529, 0.072, 12.661], [1.446, 2.725, 11.341], [6.382, 10.398, 5.639], [2.355, 1.893, 7.9], [1.227, 7.794, 10.841], [4.066, 2.219, 9.828], [6.698, 2.572, 11.769], [8.192, 1.866, 5.845], [3.972, 1.624, 11.351], [2.261, 3.598, 5.916], [1.578, 7.32, 9.329], [8.988, 4.465, 5.69], [10.216, 5.138, 11.376], [7.364, 5.449, 11.539], [4.173, 2.117, 23.518], [9.201, 0.827, 19.026], [2.884, 3.87, 23.888], [3.69, 8.947, 19.978], [1.508, 3.869, 22.418], [0.386, 9.119, 22.122], [8.165, 5.612, 21.927], [8.16, 9.114, 21.927], [1.471, 2.14, 18.631], [4.17, 9.117, 23.519], [6.038, 4.167, 16.221], [5.639, 5.618, 22.12], [5.324, 7.367, 23.939], [6.896, 3.989, 20.339], [2.912, 9.117, 21.935], [4.954, 3.456, 17.803], [6.014, 0.38, 16.306], [0.511, 4.048, 18.729], [6.468, 2.315, 18.32], [8.13, 7.366, 23.88], [4.303, 0.372, 20.272], [3.261, 3.957, 16.582], [1.507, 7.37, 22.42], [0.409, 0.954, 16.625], [2.879, 0.367, 23.89], [0.612, 7.35, 18.49], [1.988, 7.452, 20.054], [4.176, 5.617, 23.516], [10.02, 5.922, 19.27], [6.759, 3.868, 22.413], [4.441, 9.212, 18.206], [10.57, 7.37, 23.943], [5.326, 3.868, 23.94], [2.882, 7.37, 23.891], [8.372, 3.363, 16.546], [1.705, 4.085, 20.326], [9.418, 9.117, 23.511], [2.915, 5.621, 21.934], [0.388, 2.119, 22.122], [5.634, 9.119, 22.123], [4.137, 3.597, 19.676], [9.42, 2.118, 23.512], [2.113, 2.278, 16.403], [0.475, 0.244, 18.536], [5.322, 0.368, 23.942], [3.131, 1.828, 19.911], [8.128, 0.37, 23.876], [10.568, 0.368, 23.94], [8.429, 7.442, 15.646], [8.493, 0.8, 15.45], [8.131, 3.87, 23.889], [7.485, 7.423, 20.004], [6.751, 0.369, 22.41], [8.162, 2.126, 21.928], [8.096, 9.283, 19.494], [0.391, 5.62, 22.127], [10.573, 3.866, 23.942], [1.699, 0.191, 20.185], [1.505, 0.369, 22.418], [9.42, 5.616, 23.514], [7.042, 0.274, 20.291], [0.444, 3.483, 16.741], [6.754, 7.369, 22.41], [4.535, 7.208, 20.318], [3.386, 5.65, 19.862], [3.82, 1.589, 17.596], [10.077, 8.908, 19.206], [2.914, 2.115, 21.936], [8.094, 5.489, 19.738], [5.636, 2.119, 22.122], [7.758, 2.15, 19.733], [9.23, 3.571, 19.413], [0.765, 3.762, 14.127], [1.063, 5.397, 14.55], [2.462, 8.688, 16.137], [7.954, 9.328, 17.41], [10.265, 7.116, 16.603], [9.921, 2.61, 14.373], [7.612, 5.449, 17.727], [4.558, 0.006, 17.097], [1.662, 8.981, 17.481], [9.533, 7.483, 14.144], [3.211, 7.344, 16.328], [3.234, 5.682, 16.923], [1.528, 8.442, 14.964], [8.908, 1.293, 13.713], [9.664, 2.229, 16.099], [1.909, 5.681, 18.137], [4.523, 5.538, 18.114], [2.002, 2.617, 14.551], [7.863, 5.534, 15.284], [7.484, 4.581, 16.428], [3.321, 9.925, 15.886], [0.516, 6.972, 14.874]]}, "run_times": ["melt and quench of 2 cells with the learned potential PET-MAD, 64 runs (166 atoms): 2,057 to 5,194 s each on 4 vCPUs (AMD EPYC, Intel Xeon).", "r²SCAN relaxation, 127 runs (166 atoms): 99 to 726 s each on 16 vCPUs (AMD EPYC, Intel Xeon).", "HSE06 single point, 4 runs (166 atoms): 439 to 823 s each on 16 vCPUs (AMD EPYC, Intel Xeon)."]}